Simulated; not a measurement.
{"formula": "LaPdAuGe2", "space_group": "P4/nmm", "property": "relaxed structure and formation energy", "method": {"name": "r²SCAN", "program": "dft", "known_error": "On alloys and other crystals with few anions or none in our tests, it missed measured formation enthalpies by 0.05 eV per atom and volumes by 1.5% on average. Its competing phases and elements may have used any of our builds. Put on one zero, their energies agreed within 0.13 meV per atom in nine of ten, but about one magnetic run in fifty ended in another state."}, "notes": ["A learned potential took the relaxation's first steps, and DFT finished it. No distortion of lower symmetry was looked for, except any that an order of spins or orbitals brings, so the crystal may be unstable against one.", "The values with spin–orbit coupling rest on a further run, with no atom moved. All the others leave it out.", "The hull is built from a list of measured and predicted phases of these elements, in the same method. Most of those were relaxed by a learned potential and then loosely by DFT, which in a few left the potential's cell as it was.", "In our tests the cohesive energies of 22 transition metals missed by 0.4 eV per atom on average, and a compound carries its elements' errors in proportion.", "The states at the Fermi level are averaged over about 0.1 eV.", "A label such as Ge1 counts that element's sites, in the structure's order.", "The formation energy is relative to double hcp La, fcc Pd (ferromagnetic in r²SCAN, unlike the real metal; the moments lower that metal by about 10 meV per Pd atom), fcc Au and diamond Ge.", "Our list of phases has no other structure of this formula, so none was compared."], "values": {"formation_energy_eV_per_atom": -0.79, "energy_above_hull_meV_per_atom": 0, "cohesive_energy_eV_per_atom": 4.63, "band_gap_eV": 0.0, "states_at_fermi_level_per_eV_per_atom": 0.36, "unenhanced_sommerfeld_coefficient_mJ_per_K2_per_mol_of_atoms": 0.86, "density_g_per_cm3": 9.69, "volume_Å3_per_atom": 20.15, "magnetic_order": "none", "formation_energy_with_spin_orbit_eV_per_atom": -0.797, "band_gap_with_spin_orbit_eV": 0.0, "states_at_fermi_level_with_spin_orbit_per_eV_per_atom": 0.37, "dimensions_of_bonding": 3, "is_polar": false, "nearest_neighbours_Å": {"Pd–Ge": 2.46, "Au–Ge": 2.66, "La–Ge": 3.33}, "neighbours": {"La": "8 Ge (4 at 3.33 and 4 at 3.36 Å), 4 Pd at 3.39 Å and 4 Au at 3.43 Å", "Pd": "5 Ge (1 at 2.46 and 4 at 2.52 Å) and 4 La at 3.39 Å", "Au": "4 Ge at 2.66 Å, 4 Au at 3.13 Å and 4 La at 3.43 Å", "Ge1": "4 Pd at 2.52 Å, 4 Ge at 3.13 Å and 4 La at 3.36 Å", "Ge2": "1 Pd at 2.46 Å, 4 Au at 2.66 Å and 4 La at 3.33 Å"}, "shortest_distances_of_other_pairs_Å": {"Pd–Pd": 3.96}, "lowest_mixture_of_other_formulas": [{"formula": "La2Pd3AuGe4", "space_group": "P-4m2", "share_of_atoms": 0.667, "formation_energy_eV_per_atom": -0.834, "structure_is_from": "Alexandria"}, {"formula": "LaAu2Ge2", "space_group": "I4/mmm", "share_of_atoms": 0.333, "formation_energy_eV_per_atom": -0.643, "structure_is_by_analogy": true}], "energy_above_that_mixture_meV_per_atom": -20}, "structure": {"origin_choice": 2, "cell": {"a": 4.427, "c": 10.278}, "sites": [["La", "2c", 0.25, 0.25, 0.2546], ["Pd", "2c", 0.25, 0.25, 0.6179], ["Au", "2a", 0.75, 0.25, 0], ["Ge", "2b", 0.75, 0.25, 0.5], ["Ge", "2c", 0.25, 0.25, 0.8573]], "relaxed_in": "r²SCAN", "before_relaxation": {"source": "a guess, made by putting other elements into another crystal's structure, and relaxing or resizing it with learned potentials", "space_group": "P4/nmm", "origin_choice": 2, "cell": {"a": 4.428, "c": 10.219}, "sites": [["La", "2c", 0.25, 0.25, 0.2577], ["Pd", "2c", 0.25, 0.25, 0.6181], ["Au", "2a", 0.75, 0.25, 0], ["Ge", "2b", 0.75, 0.25, 0.5], ["Ge", "2c", 0.25, 0.25, 0.8589]]}}, "notes_on_the_results": {"notes": ["The relaxed crystal is itself among the listed phases, one built by analogy with a form of LaPtAuGe₂.", "No lower state came from starting with parallel or opposed spins."]}, "run_times": {"relaxation_and_ground_state": ["The learned potential PET-MAD, first guess at the structure, which DFT may not use (10 atoms): 14 s on 4 vCPUs (AMD EPYC).", "r²SCAN single point, 8 runs (10 atoms): from 9 s (192 k-points, light settings) to 21 s (192 k-points, spin-polarised, light settings) on 4 vCPUs (AMD EPYC), summing to 2.0 min.", "r²SCAN single point, 4 runs (20 atoms, spin-polarised, light settings): from 13 s (98 k-points) to 23 s (96 k-points) on 16 vCPUs (AMD EPYC), summing to 68 s.", "r²SCAN relaxation (10 atoms, 196 k-points, 5 steps): 10 s on 16 vCPUs (AMD EPYC).", "r²SCAN single point with band energies (10 atoms, 256 k-points, bands at 115 k-points): 10 s on 16 vCPUs (AMD EPYC).", "r²SCAN single point with density of states (10 atoms, 147 k-points, 1,176-point k-mesh for the density of states): 13 s on 16 vCPUs (AMD EPYC).", "r²SCAN+SOC single point with density of states (10 atoms, 147 k-points, 1,176-point k-mesh for the density of states): 29 s on 16 vCPUs (AMD EPYC).", "Together these used 43 vCPU-minutes."]}}